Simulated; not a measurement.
{"title": "A matched pair for the selective deposition of Ru: Ru(tmm)(CO)₃, with no inhibitor, on Ru(0001) and on chlorinated cristobalite", "precursor": "Ru(tmm)(CO)₃ [tricarbonyl(trimethylenemethane)ruthenium]", "co-reactant": "H₂ [hydrogen]", "series": ["Selective deposition: each precursor, with no inhibitor, on two surfaces. The first is bare Ru(0001), and the second is α-cristobalite SiO₂(101) with 4.9 Cl per nm²", "Selective deposition: Ru(tmm)(CO)₃ [tricarbonyl(trimethylenemethane)ruthenium], with no inhibitor, on two surfaces. The first is bare Ru(0001), and the second is each member in turn"], "method": "Plane-wave PAW DFT, on periodic slabs. Learned potentials quenched any glass and proposed the poses and paths, and r²SCAN+rVV10 refined the lowest, so it gives the structures, bond lengths and charges. The other functionals' energies are single points on those structures, with hybrids only where the slab has a gap. A lower pose or path may exist, and only a few sorts of first reaction were searched.", "known_errors": "Such calculations failed our test of whether they predict a measured selectivity. A kinetic rule, which we fixed beforehand, turned their energies into a call of growth on one surface, on the other, or with no selectivity. It was right for 22 of 50 published cases (44%), where always saying “no selectivity” is right for 25. Of the 25 selective cases it got 6 and had 3 backwards, and it called 9 of the other 25 selective. Where all the functionals agreed it was right for 19 of 38. On 24 further cases it got 11, as does that same guess. This tests the slabs, the energies and that rule together, and says nothing of any one energy's accuracy. The simpler comparisons of rates that are given here weren't tested themselves, and neither they nor the methods' agreement should be read as a forecast of whether or where a film grows. Each surface is one small, ideal patch, which is taken to stay as it is. A rate is that of the most reactive site that was found, however scarce, so a face with few such sites can seem as reactive as one with many. Steps, grain boundaries, dirt, later reactions, the precursor's decomposition in the gas and the growth of nuclei are left out, so a ratio of first steps' rates isn't a film's selectivity. This method's transition states missed our check against measurements: r²SCAN+rVV10 put 18 of 19, mostly of small molecules on silicon and metals, lower against the gas than experiments do, and was off by 0.38 eV on average (76% of their mean size, or 3.7 decades in a rate at 250 °C), and rev-vdW-DF2 by 0.30 eV (59%). A second check judged r²SCAN+rVV10's mean errors by pass marks that we fixed beforehand. Its measurements are mostly of small molecules, and its desorptions mostly of weakly bound ones, near 200 K. The 55 free-energy barriers to desorption from metals were 22% off, mostly too high, which passes, but is no better than guessing one value for all (rev-vdW-DF2 was 30% off, mostly too low, and misses). Without Au and Ag r²SCAN+rVV10's error is 32%, which would miss. The 31 on bare oxides and graphite were 18% off, which passes (rev-vdW-DF2 was 29% off, and misses). The 20 prefactors of desorption were 1.5 decades off, mostly too high, which only just passes, but is no better than guessing one value for all. The 16 free-energy barriers to a first reaction on metals were 26% off, mostly too low, which misses (rev-vdW-DF2 was 26% off, mostly too low, and misses). The 14 free-energy barriers to a layer's decomposition on metals were 51% off, mostly too high, which misses, and is no better than guessing one value for all (rev-vdW-DF2 was 50% off, and misses). The worst was four times too high, in a perfect layer that left its fragments no free site, and 3 more layers gave no value. The 10 chances that a precursor reacts at a collision were 4.2 decades off, too high in 8, which misses, and is no better than guessing one value for all (rev-vdW-DF2 was 4.0 decades off, too high in 8, and misses). About half of those references are our estimates from the dose that saturates a face, whereas the calculation is for its best site. The 12 chances that H₂ or CH₄ reacts at a collision with a metal were 1.6 decades off, too high in 12, which passes (rev-vdW-DF2 was 1.0 decades off, too high in 10, and passes). The 43 full layers' densities were 27% off, which misses. On metals the outcome was right for 42 of 43 molecules that react on heating, and 18 of 27 that leave whole, which misses. Another 5 of its slowest cases hadn't ended. No rate was checked for a precursor of Mo, Ru or Hf, on a native oxide, or for any precursor on a layer.", "definitions": "Energies are electronic ones, in eV, with no zero-point term. A binding energy, a top and a reaction energy count from the surface and the molecule apart, and are negative where they lie lower. A reaction's top is its highest saddle, or what stands in for one, and its products may lie higher still. Its barrier is that top above the whole molecule's bound state, as it's given. No barrier was searched between that state and the gas or a path's start, so the desorption barrier is taken as the binding's size. A reaction's values are those of the site where its path was followed, and its product may lie lower at another. A table of the fastest reaction's rates takes each method's own fastest at each temperature. A star marks what is bound to the surface, and ·H a molecule or ligand that has taken up a hydrogen.", "rates": {"about": "Rates are by transition-state theory, from each named method's energies on r²SCAN+rVV10's structures, with a value for each temperature. The spread is the range of the methods' logarithms. rev-vdW-DF2 and optB88-vdW are close kin, so their agreement shows little. Gases are ideal, with their translation, rigid rotation, symmetry number and spin. Calculated vibrations are r²SCAN+rVV10's harmonic ones, of the whole molecule and of the surface's light atoms that it engages. A small imaginary one counts as real, and any under 50 cm⁻¹ is raised to that. Estimated vibrations come from a rule of ours, which turns a gas's rigid motions into soft vibrations and is fitted to calculated ones, so their prefactors are only typical ones. On 919 calculated states, most of them outside that fit, it misses the free energy's thermal part by 12% on average (about 13-fold in a rate at 280 °C), and by far more with bulky ligands, so it's shifted to match a like calculated state where there is one. Every site is taken to cover 0.2 nm², to match the calculated one, to ignore its neighbours and to trap each molecule that strikes it while it's empty. Desorption follows from that by detailed balance. “At once” marks a constant over kT/h, about 10¹³ s⁻¹, where this theory fails and no spread is given. A reaction's rate is how fast an unreacted site is converted for good, if that were its only reaction. A product can fall back until its by-product leaves, or until a further step uses it up, which is assumed to take a second. Only the time that a site spends unreacted is counted, so a rate can exceed that step's. An H atom that splits off an arriving molecule on a metal is assumed not to return. The rate includes the wait for a molecule, so it can't exceed the collisions, and methods that all reach that limit may still differ on the barrier. Tunnelling, other conformers and a weakly bound molecule's free gliding are left out, so the spread isn't the whole error. These are single steps on an ideal face, and not rates of growth.", "celsius": [150, 250, 350], "pressures_Pa": {"precursor": 10, "co-reactant": 100}}, "surfaces": {"Ru(0001)": {"is": "bare Ru(0001)", "work_function_eV": {"r²SCAN+rVV10": 5.15}}, "chlorinated cristobalite": {"is": "α-cristobalite SiO₂(101) with 4.9 Cl per nm²", "slab's_band_edges_from_the_vacuum_eV": {"r²SCAN+rVV10": {"highest_filled": -8.57, "lowest_empty": -1.79}, "HSE06-D3(BJ)": {"highest_filled": -9.26, "lowest_empty": -1.52}}}}, "precursor_on_the_clean_surfaces": {"Ru(0001)": {"cell": "1.01 nm², 64 atoms before the gas, 3×3 k-points and 540 eV", "doubts": ["Some of these results are doubtful; see the notes after them."], "whole_molecule": {"held_by": "10 bonds between its C and the face's Ru, 3 bonds between its Ru and the face's Ru and 1 bond between its O and the face's Ru", "shortest_distances_Å": {"its C to the face's Ru": 2.0, "its Ru to the face's Ru": 2.66, "its O to the face's Ru": 2.19}, "its_most_stretched_bond": "Ru–C, by 61%", "bader_charge_of_the_bound_molecule_e": -1.39, "binding_energy_eV": {"r²SCAN+rVV10": -4.17, "rev-vdW-DF2": -3.54, "optB88-vdW": -3.2, "spread": "0.97 eV (23%)"}, "vibrations": "calculated", "desorption": {"log10_prefactor_per_second_at_250_C": 18.9, "log10_rate_constant_per_second": {"r²SCAN+rVV10": [-32.3, -22.5, -15.8], "rev-vdW-DF2": [-24.7, -16.3, -10.7], "optB88-vdW": [-20.7, -13.1, -8.0], "spread": [11.6, 9.4, 7.8]}}}, "fastest_reaction_by_r²SCAN+rVV10_at_250_C": {"equation": "Ru(tmm)(CO)₃ → C₇H₅O₃Ru* + H*, by C–H scission", "doubts": ["Its top is the highest structure on the lowest way through all that DFT's search calculated, and may be no true saddle.", "Some of these results are doubtful; see the notes after them."], "sort": "scission of one of its C–H bonds", "lengths_at_its_top_Å": {"C–H, parting": 1.57}, "bader_charge_of_the_gas's_atoms_at_its_end_e": -1.74, "barrier_eV": {"r²SCAN+rVV10": 0.26, "rev-vdW-DF2": 0.26, "optB88-vdW": 0.31, "spread": "0.05 eV (19%)"}, "top_eV": {"r²SCAN+rVV10": -3.91, "rev-vdW-DF2": -3.27, "optB88-vdW": -2.89, "spread": "1.02 eV (26%)"}, "reaction_energy_eV": {"r²SCAN+rVV10": -4.55, "rev-vdW-DF2": -3.88, "optB88-vdW": -3.49, "spread": "1.06 eV (23%)"}, "vibrations": "calculated", "log10_prefactor_per_second_at_250_C": 13.1, "notes_on_the_results": {"doubts": ["An approximate top stands in for its transition state, so its rate is rough."]}}, "log10_rate_of_the_fastest_reaction_per_site_per_second": {"r²SCAN+rVV10": [4.2, 4.2, 4.1], "rev-vdW-DF2": [4.2, 4.2, 4.1], "optB88-vdW": [4.2, 4.2, 4.1], "spread": [0.0, 0.0, 0.0]}, "other_reactions": [{"equation": "Ru(tmm)(CO)₃ → Ru(tmm)(CO)₂* + CO*", "doubts": ["Some of these results are doubtful; see the notes after them."], "r²SCAN+rVV10": {"top_eV": -3.94, "reaction_energy_eV": -4.26}, "notes_on_the_results": {"doubts": ["At 250 °C its product mostly falls back.", "Its top has no imaginary vibration among the atoms that were moved, so it's very flat, or needs more of the face to move.", "Its reaction energy is that of a lower form of the product, to which no way was calculated."]}}], "notes_on_the_results": {"doubts": ["The bound molecule has a bond far longer than in the gas (Ru–C, by 61%), so it's only loosely called whole. Its binding, and the barriers that count from it, are those of a molecule that has already opened or partly come apart."]}}, "chlorinated cristobalite": {"cell": "1.63 nm², 104 atoms before the gas, 1×1 k-points and 540 eV", "whole_molecule": {"held_by": "no bond or hydrogen bond, going by distances", "shortest_distances_Å": {"its O to the face's Cl": 3.18}, "bader_charge_of_the_bound_molecule_e": -0.02, "binding_energy_eV": {"r²SCAN+rVV10": -0.48, "rev-vdW-DF2": -0.37, "optB88-vdW": -0.6, "HSE06-D3(BJ)": -0.49, "ωB97M-V": -0.53, "spread": "0.23 eV (48%)"}, "vibrations": "calculated", "desorption": {"log10_rate_constant_per_second": {"r²SCAN+rVV10": [12.8, "at once", "at once"], "rev-vdW-DF2": ["at once", "at once", "at once"], "optB88-vdW": [11.3, 12.5, "at once"], "HSE06-D3(BJ)": [12.6, "at once", "at once"], "ωB97M-V": [12.1, "at once", "at once"]}}}, "fastest_reaction_by_r²SCAN+rVV10_at_250_C": {"equation": "Ru(tmm)(CO)₃ → Ru(tmm)(CO)₂* + CO", "sort": "loss of its CO to the gas", "lengths_at_its_top_Å": {"Ru–C, parting": 3.05, "Ru–Cl, forming": 3.05}, "barrier_eV": {"r²SCAN+rVV10": 1.87, "rev-vdW-DF2": 1.82, "optB88-vdW": 1.74, "HSE06-D3(BJ)": 1.82, "ωB97M-V": 1.66, "spread": "0.21 eV (11%)"}, "top_eV": {"r²SCAN+rVV10": 1.39, "rev-vdW-DF2": 1.46, "optB88-vdW": 1.14, "HSE06-D3(BJ)": 1.32, "ωB97M-V": 1.13, "spread": "0.33 eV (24%)"}, "reaction_energy_with_the_by_product_in_the_gas_eV": {"r²SCAN+rVV10": 1.34, "rev-vdW-DF2": 1.38, "optB88-vdW": 1.15, "HSE06-D3(BJ)": 1.24, "ωB97M-V": 1.01, "spread": "0.37 eV (28%)"}, "desorption_barrier_of_the_by_product_eV": {"r²SCAN+rVV10": 0.18, "rev-vdW-DF2": 0.12, "optB88-vdW": 0.21, "HSE06-D3(BJ)": 0.16, "ωB97M-V": 0.18, "spread": "0.09 eV (50%)"}, "vibrations": "calculated", "log10_prefactor_per_second_at_250_C": 14.3}, "log10_rate_of_the_fastest_reaction_per_site_per_second": {"r²SCAN+rVV10": [-16.4, -13.1, -10.8], "rev-vdW-DF2": [-17.1, -13.7, -11.3], "optB88-vdW": [-13.4, -10.6, -8.7], "HSE06-D3(BJ)": [-15.6, -12.4, -10.2], "ωB97M-V": [-13.2, -10.5, -8.6], "spread": [3.9, 3.2, 2.7]}}}, "co_reactant_on_the_clean_surface": {"Ru(0001)": {"cell": "1.01 nm², 64 atoms before the gas, 3×3 k-points and 510 eV", "doubts": ["Some of these results are doubtful; see the notes after them."], "whole_molecule": {"held_by": "2 bonds between its H and the face's Ru", "shortest_distances_Å": {"its H to the face's Ru": 1.7}, "its_most_stretched_bond": "H–H, by 28%", "bader_charge_of_the_bound_molecule_e": -0.07, "binding_energy_eV": {"r²SCAN+rVV10": -0.68, "rev-vdW-DF2": -0.51, "optB88-vdW": -0.43, "spread": "0.25 eV (37%)"}, "vibrations": "calculated", "desorption": {"log10_prefactor_per_second_at_250_C": 14.7, "log10_rate_constant_per_second": {"r²SCAN+rVV10": [7.1, 8.5, 9.5], "rev-vdW-DF2": [9.1, 10.2, 10.9], "optB88-vdW": [10.1, 11.0, 11.6], "spread": [3.0, 2.5, 2.1]}}}, "fastest_reaction_by_r²SCAN+rVV10_at_250_C": {"equation": "H₂ → H* + H*", "doubts": ["Some of these results are doubtful; see the notes after them."], "sort": "scission of its H–H bond", "lengths_at_its_top_Å": {"H–H, parting": 1.17}, "bader_charge_of_the_gas's_atoms_at_its_end_e": -0.56, "barrier_eV": {"r²SCAN+rVV10": 0.02, "rev-vdW-DF2": 0.03, "optB88-vdW": 0.04, "spread": "0.02 eV"}, "top_eV": {"r²SCAN+rVV10": -0.66, "rev-vdW-DF2": -0.48, "optB88-vdW": -0.38, "spread": "0.28 eV (42%)"}, "reaction_energy_eV": {"r²SCAN+rVV10": -1.38, "rev-vdW-DF2": -1.17, "optB88-vdW": -1.04, "spread": "0.34 eV (25%)"}, "vibrations": "calculated", "notes_on_the_results": {"doubts": ["By r²SCAN+rVV10 at 250 °C its H could return within a second, so its rate holds only if that H is carried off."]}}, "log10_rate_of_the_fastest_reaction_per_site_per_second": {"r²SCAN+rVV10": [6.3, 6.2, 6.2], "rev-vdW-DF2": [6.3, 6.2, 6.2], "optB88-vdW": [6.3, 6.2, 6.2], "spread": [0.0, 0.0, 0.0]}, "notes_on_the_results": {"doubts": ["The bound molecule has a bond far longer than in the gas (H–H, by 28%), so it's only loosely called whole."]}}}, "comparison": {"about": "These are calculated steps on ideal slabs, and no forecast of whether or where a film grows, even where the methods agree. A rule that we built on such steps called 22 of 50 published cases of selective deposition rightly (44%), where always saying “no selectivity” gets 25. What follows comes from the same states as the rates above. The precursor's uptake is how often an empty site gains it for at least a second. Where the bound molecule stays that long, every collision is assumed to count, less any that a calculated saddle before that state turns back. Otherwise it's the collisions times the chance of its likeliest reaction that leaves its central atom there. It has a range where a product can fall back or carry that atom off, or where the whole molecule, if it ignored its neighbours, would fill most sites but leaves within a second, as the further step that uses that state up takes a second or no time. Where r²SCAN+rVV10 has a by-product leave within that second, its calculated exit is the further step, and gives no range.", "log10_of_the_precursor's_uptake_on_Ru(0001)_over_that_on_chlorinated cristobalite": {"r²SCAN+rVV10": [20.6, 17.2, 14.9], "rev-vdW-DF2": [21.4, 17.9, 15.5], "optB88-vdW": [17.6, 14.8, 12.9], "spread": [3.8, 3.1, 2.6]}, "at_250_C": "By r²SCAN+rVV10, on Ru(0001) the precursor binds by 4.2 eV and stays, and is assumed to be taken up at every collision, which is an upper limit, as any barrier on its way in is left out. On Ru(0001) its bound state already has a bond far longer than in the gas, and so is partly reacted. On chlorinated cristobalite the precursor is taken up by reacting (Ru(tmm)(CO)₃ → Ru(tmm)(CO)₂* + CO), at under 10^-10 s⁻¹. Its calculated uptake is at least tenfold faster on Ru(0001) by all 3 methods."}}